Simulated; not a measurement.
{"formula": "Ba6Pb2NF", "space_group": "Fm-3m", "property": "band gap", "method": {"name": "HSE06, without phonons or spin–orbit coupling, but for the values that name the coupling", "program": "dft", "known_error": "In our tests HSE06 closed several narrow gaps, of up to 0.3 eV, and an optical one of 0.75 eV. A zero can also be false where the real crystal has a lower symmetry."}, "notes": ["The calculation keeps the crystal's symmetry, so it could miss a gap that needs orbitals or charges to order, or atoms to pair."], "caution": "The crystal's structure or ground state is in some doubt; see the notes after the results.", "structure": {"cell": {"a": 11.029}, "sites": [["Ba", "24e", 0.2424, 0, 0], ["Pb", "8c", 0.25, 0.25, 0.25], ["N", "4a", 0, 0, 0], ["F", "4b", 0.5, 0.5, 0.5]], "relaxed_in": "r²SCAN+rVV10", "starting_structure": "a calculated one from the Alexandria database"}, "values": {"band_gap_eV": 0.0, "band_gap_with_spin_orbit_eV": 0.0}, "ground_state": {"method": "r²SCAN+rVV10", "program": "dft", "energy_above_hull_meV_per_atom": 0, "band_gap_eV": 0.0, "band_gap_with_spin_orbit_eV": 0.0, "magnetic_order": "none"}, "notes_on_the_results": {"notes": ["The valence and conduction bands overlap, by at least 0.23 eV.", "When HSE06 is made self-consistent with spin–orbit coupling, any gap is still under 0.05 eV.", "The remaining notes are on the crystal's structure and ground state.", "The ground state's bands, in r²SCAN+rVV10, touch or overlap only slightly, and that functional can close a real gap."]}, "run_times": {"this_property": ["HSE06 single point with band energies (10 atoms, 4×4×4 k-mesh, bands at 1 k-point): 19 s on 16 vCPUs (Intel Xeon).", "HSE06+SOC single point with band energies (10 atoms, 4×4×4 k-mesh, bands at 2 k-points): 1.9 min on 32 vCPUs (Intel Xeon).", "Together these used 65 vCPU-minutes."]}}